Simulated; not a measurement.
{"formula": "BaAg2GaF8", "space_group": "P-1", "property": "phonon spectrum", "method": {"name": "harmonic phonons by finite displacements in r²SCAN", "program": "Our DFT code for the forces and phonopy 4.13 for the interpolation, with our own scripts for the force constants and sums", "known_error": "In our tests of r²SCAN, 11 of 136 crystals with a measured structure had an imaginary mode, and in 7 crystals whose lowest mode was at 20i to 73i cm⁻¹, VASP's lay within 9 cm⁻¹ of it."}, "notes": ["The force constants are from frozen waves at 8 distinct wavevectors, on a superlattice that is at least 9 Å across. 2 further waves were calculated apart, and the interpolation doesn't use them.", "Wavevectors q are in the reciprocal axes of the conventional cell.", "The remaining notes are on the crystal's structure and ground state.", "r²SCAN can choose the wrong magnetic order, or give one to a crystal that really has none."], "caution": "Some of these results are doubtful; see the notes after them.", "values": {"has_imaginary_modes": null, "highest_frequency_cm-1": 544, "optical_frequencies_at_gamma_cm-1": [33, 64, 72, 75, 83, 102, 106, 125, 126, 139, 149, 166, 182, 186, 202, 203, 211, 217, 234, 262, 263, 274, 294, 316, 333, 342, 355, 370, 383, 425, 450, 496, 535], "frequencies_at_zone_boundary_cm-1": {"q = (1/2, 1/2, 0)": [9, 42, 47, 63, 65, 76, 88, 97, 107, 112, 117, 118, 142, 176, 180, 187, 191, 203, 210, 221, 234, 238, 245, 268, 288, 302, 307, 341, 342, 355, 368, 426, 427, 463, 484, 528], "q = (0, 1/2, 0)": [16, 37, 45, 62, 74, 75, 83, 84, 89, 100, 102, 142, 152, 154, 167, 179, 185, 194, 203, 219, 241, 256, 263, 267, 288, 303, 328, 340, 342, 347, 350, 371, 429, 469, 529, 533], "q = (0, 0, 1/2)": [18, 36, 36, 52, 52, 69, 77, 88, 107, 107, 118, 136, 150, 161, 173, 175, 186, 187, 205, 212, 235, 240, 260, 265, 276, 306, 307, 332, 352, 357, 368, 394, 429, 476, 521, 535], "q = (1/2, 1/2, 1/2)": [33, 45, 58, 64, 77, 88, 93, 94, 108, 111, 126, 130, 138, 161, 175, 186, 188, 193, 210, 221, 231, 241, 263, 282, 288, 294, 309, 336, 337, 352, 366, 378, 432, 464, 506, 527], "q = (1/2, 0, 0)": [36, 41, 46, 61, 63, 77, 80, 84, 102, 107, 117, 132, 140, 159, 176, 178, 185, 190, 217, 227, 236, 245, 247, 267, 279, 303, 312, 336, 348, 356, 368, 383, 435, 483, 506, 529], "q = (0, 1/2, 1/2)": [37, 45, 54, 60, 66, 76, 80, 90, 91, 111, 117, 130, 134, 161, 161, 189, 191, 200, 202, 216, 241, 260, 263, 266, 290, 307, 322, 334, 341, 354, 355, 399, 424, 461, 493, 534], "q = (1/2, 0, 1/2)": [40, 43, 54, 62, 72, 75, 82, 83, 116, 118, 122, 130, 136, 167, 170, 179, 186, 190, 194, 222, 231, 233, 244, 263, 287, 289, 321, 322, 365, 365, 376, 396, 423, 461, 494, 531]}, "dispersion_cm-1": {"(ζ, 0, 0)": {"ζ = 0": [0, 0, 0, 33, 64, 72, 75, 83, 102, 106, 125, 126, 139, 149, 166, 182, 186, 202, 203, 211, 217, 234, 262, 263, 274, 294, 316, 333, 341, 355, 370, 383, 425, 450, 496, 535], "ζ = 1/4*": [24, 27, 39, 58, 67, 78, 80, 80, 85, 111, 117, 131, 139, 161, 169, 180, 186, 197, 209, 216, 231, 238, 252, 268, 280, 291, 319, 335, 344, 355, 375, 376, 431, 469, 494, 537], "ζ = 1/2": [36, 41, 46, 61, 63, 77, 80, 84, 102, 107, 117, 132, 140, 159, 176, 178, 185, 190, 217, 227, 236, 245, 247, 267, 279, 303, 312, 336, 348, 356, 368, 383, 435, 483, 506, 529]}, "(0, ζ, 0)": {"ζ = 0": [0, 0, 0, 33, 64, 72, 75, 83, 102, 106, 125, 126, 139, 149, 166, 182, 186, 202, 203, 211, 217, 234, 262, 263, 274, 294, 316, 333, 341, 355, 370, 383, 425, 450, 496, 535], "ζ = 1/4*": [11, 30, 38, 54, 66, 69, 77, 89, 96, 97, 120, 135, 147, 152, 162, 182, 189, 194, 208, 210, 230, 244, 258, 264, 289, 295, 318, 336, 341, 354, 361, 378, 427, 461, 508, 538], "ζ = 1/2": [16, 37, 45, 62, 74, 75, 83, 84, 89, 100, 102, 142, 152, 154, 167, 179, 185, 194, 203, 219, 241, 256, 263, 267, 288, 303, 328, 340, 342, 347, 350, 371, 429, 469, 529, 533]}, "(0, 0, ζ)": {"ζ = 0": [0, 0, 0, 33, 64, 72, 75, 83, 102, 106, 125, 126, 139, 149, 166, 182, 186, 202, 203, 211, 217, 234, 262, 263, 274, 294, 316, 333, 341, 355, 370, 383, 425, 450, 496, 535], "ζ = 1/4*": [14, 24, 36, 44, 58, 70, 75, 85, 99, 109, 118, 132, 147, 159, 172, 179, 181, 196, 205, 212, 225, 237, 261, 264, 275, 298, 314, 331, 342, 359, 371, 390, 427, 462, 504, 539], "ζ = 1/2": [18, 36, 36, 52, 52, 69, 77, 88, 107, 107, 118, 136, 150, 161, 173, 175, 186, 187, 205, 212, 235, 240, 260, 265, 276, 306, 307, 332, 352, 357, 368, 394, 429, 476, 521, 535]}}, "density_of_states": {"bin_width_cm-1": 40, "percent_of_modes": [4, 13, 12, 8, 12, 10, 8, 7, 8, 6, 3, 3, 3, 3], "percent_imaginary": 0.6}, "mean_frequency_cm-1": null, "zero_point_energy_meV_per_atom": null, "vibrational_entropy_J_per_K_mol_atoms": null, "isochoric_heat_capacity_J_per_K_mol_atoms": null}, "structure": {"cell": {"a": 4.735, "b": 5.32, "c": 7.274, "alpha": 99.31, "beta": 94.76, "gamma": 90.19}, "sites": [["Ag", "2i", 0.4461, 0.4751, 0.7384], ["Ba", "1a", 0, 0, 0], ["Ga", "1b", 0, 0, 0.5], ["F", "2i", 0.1003, 0.7563, 0.292], ["F", "2i", 0.1949, 0.8284, 0.6783], ["F", "2i", 0.3125, 0.2162, 0.4824], ["F", "2i", 0.4765, 0.2619, -0.0019]], "relaxed_in": "r²SCAN", "starting_structure": "a calculated one from the Alexandria database"}, "ground_state": {"method": "r²SCAN", "program": "our DFT code", "energy_above_hull_meV_per_atom": 77, "magnetic_order": "antiferromagnetic", "kind_of_order_is_decided_in_this_method": false}, "notes_on_the_results": {"notes": ["Those differ slightly, which adds to the error of any difference between the runs, and can by itself fail a check.", "No Born charges could be had, so the LO–TO splitting is left out near Γ, and the top of each band of modes may be too low. So may the highest frequency, and any gap between the bands may be too wide or not be real.", "It isn't settled whether any mode is imaginary. Although no mode is imaginary at the wavevectors that were calculated, the interpolation makes 0.6% of the modes between them imaginary, down to 43i cm⁻¹. Calculated directly at q = (1/4, −1/4, 1/4), where it gave 35i, the lowest mode is 28 cm⁻¹. At its other dips, calculated directly, the lowest mode is 22 cm⁻¹ at q = (0, 1/5, −2/5) and 26 cm⁻¹ at q = (−1/6, 1/6, 1/3). The interpolation dips at q = (1/5, 1/5, 0) and q = (1/6, 1/2, −1/6) too, where there is no direct result.", "The zone's boundary is listed only where a wave doubles the cell. The softest mode there has 41% of its kinetic energy on Ba, 34% on Ag and 18% on F.", "The sums over the modes don't count as values, since they need every mode to be real, which is in doubt. With every imaginary mode, which is 0.6% of all, taken as a real one of the same size, the sums over the zone give a mean frequency of 223 cm⁻¹, a zero-point energy of 41.5 meV per atom, and at 298 K an entropy of 30.8 and a heat capacity of 22.1 J/(K·mol of atoms). The lowest gap in the spectrum runs from 438 to 450 cm⁻¹.", "The forces are those of its calculated antiferromagnetic order at 0 K.", "The dispersion's lines are in the reciprocal axes of the conventional cell, and run from Γ up to the wave that doubles the primitive cell. A point with * is interpolated, which is least sure for the lowest branches, and can make a real mode imaginary. On a superlattice under 10 Å across, a low mode with * can be off by half or more, as one was in our test of HfVGe. Here the interpolation may well make the lowest modes too soft. Without the LO–TO splitting, its longitudinal modes may be too low at ζ = 0, and any interpolated point is less sure.", "The remaining notes are on the crystal's structure and ground state.", "Started from a learned potential's guess instead, DFT relaxes the crystal into another form, with space group P-1 and 13.76 Å³ per atom, which is 10 meV per atom lower, and which the energy above the hull doesn't count.", "The magnetic order is undecided, since the lowest states are too close to rank with confidence.", "The gap depends on the order: in r²SCAN and on the same k-points, another state, with a net moment of 1.0 μB per formula unit, has a gap that is 0.13 eV narrower.", "Without a U, the gap in r²SCAN of a compound with moments on an open d shell can be several times too narrow."]}, "run_times": {"this_property": ["Our DFT code, r²SCAN single point, 205 runs (spin-polarised): from 38 s (24 atoms, 192 k-points) to 27 min (96 atoms, 45 k-points) on 16 vCPUs, summing to 17 h.", "Our DFT code, r²SCAN single point, 32 runs (spin-polarised): from 5.5 min to 25 min (both of those: 144 atoms, 36 k-points) on 32 vCPUs, summing to 6.4 h.", "Our DFT code, PBEsol+U single point, 4 runs (24 atoms, spin-polarised): from 5 s (30 k-points) to 23 s (128 k-points) on 16 vCPUs, summing to 51 s.", "Our DFT code, PBEsol+U single point, 2 runs (24 atoms, 16 k-points, spin-polarised, light settings): 18 to 22 s each on 4 vCPUs (Intel Xeon).", "Our DFT code, PBEsol+U search for the lowest filling of the orbitals, 2 runs (24 atoms, 8 k-points, spin-polarised, light settings): 16 to 35 s each on 4 vCPUs (Intel Xeon).", "Our DFT code, PBEsol+U relaxation (24 atoms, 63 k-points, spin-polarised, 8 steps): 55 s on 16 vCPUs (Intel Xeon).", "Our DFT code, PBEsol+U single point with band energies, 3 runs (24 atoms, 112 k-points, spin-polarised): from 41 s (bands at 30 k-points) to 80 s (bands at 215 k-points) on 16 vCPUs (Intel Xeon), summing to 2.9 min.", "phonopy, phonon spectrum and thermal properties from given force constants (12 atoms): 3 s on 4 vCPUs (Intel Xeon).", "Our DFT code, r²SCAN single point (96 atoms, 45 k-points, spin-polarised): 2.1 h on 16 vCPUs (Intel Xeon).", "phonopy, phonon density of states from given force constants (12 atoms): 2 s on 4 vCPUs (AMD EPYC).", "phonopy, phonon dispersion from given force constants (12 atoms): 2 s on 4 vCPUs (AMD EPYC).", "Together these used 505 vCPU-hours."]}}